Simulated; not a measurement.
{"material": "Pt₃Sn(111) on LiTaO₃(11−20) (lithium niobate structure)", "family": "metal films on oxides and halides", "design": {"metal": "Pt3Sn(111)", "substrate": "LiTaO3(11-20)"}, "interface": "Pt₃Sn(111) on LiTaO₃(11−20) (lithium niobate structure)", "metal_structure": "L1₂", "model": "A clean film on a clean face, at 0 K. It is strained to a common cell with at least six of its atoms to a layer, and never to a smaller one or a multiple of that, even where the two lattices match, so it usually meets the face at many different sites. The work of adhesion is the work to part them, or twice the metal's surface energy if that is less. The contact angle follows from it by the Young–Dupré equation.", "method": "r²SCAN+rVV10 with PAW, in the DFT code. The learned potential PET-MAD searched for the face's reconstruction and the film's placing, and DFT relaxed the lowest that it found, with the ceramic's lower half held and the film's outer layers rigid. There is no dipole correction. The search had left different reconstructions on the slab's top and its underside, and the film was laid on each. The first is the top's, and the second is the underside's, copied to the top. The work is counted from the more stable interface, which is the first, to the lower of the two bare slabs and of the two free films. The structures, the distances and the work before the sides relax are that interface's. The ceramic's surface energy is that of a slab with the lower of those two reconstructions on both sides, by r²SCAN+rVV10, with its own PAW datasets and a smooth cutoff centred on 540 eV. Each material's crystal, the ceramic's surface energy and the metal's were calculated once beforehand, and aren't among this design's timed runs. The crystals are from the DFT code, and a surface energy whose method isn't given above is from the DFT code.", "check_against_measurements": {"summary": "The work of adhesion was compared with published wetting, mostly read at second hand (Harding 1970, Ogino 1973, Li 1992, Gladkikh 2015, and others). Nearly all is of liquid drops, whose works were divided by 0.78, the median ratio of the liquids' measured tensions to the calculated surface energies. On 46 pairs, changes were 0.73 J/m² off, against 0.84 for predicting none, but changes of substrate alone were no better than predicting none, and Fe, Co and Ni on silica came out about 1 J/m² too low. So the least change is supported only for a change of metal. A single contact angle, fitted to all pairs, does better, at 0.60. Pairs that reacted in the laboratory were left out, though some are allowed here, such as Ti on MgO. The angle was not scored, and the height and the barrier are unchecked. Three pairs that were found later, on Y₂O₃ and BaTiO₃, were missed by 0.4 to 0.6 J/m², and leave those figures nearly as they are. Only 16 of the listed crystals were compared, so the rest are unchecked, as are films of Sb, Bi and compounds.", "properties": {"work of adhesion": {"bar": "missed, with an error in a change of 0.73 J/m² where at most 0.45 was allowed, and 73% of signs right where 80% were needed", "least_change_taken_as_resolved": "0.8 J/m²"}}, "failed": {"a work of adhesion's change between two substrates": "an error in a change of 0.68 J/m², against a bar of 0.45 and 0.60 for predicting no change"}}, "warnings": ["There is no Hubbard U, and no spin unless the metal is a magnet, so electrons that pass to the oxide's cations are poorly described.", "The film is perfectly ordered, and none of its elements is let gather at a face. Its contact angle is only formal."], "caution": "Some of these results are doubtful; see the notes after them.", "work_of_adhesion_J_per_m2": 0.98, "work_to_part_J_per_m2": 0.98, "work_to_part_before_sides_relax_J_per_m2": 1.95, "work_to_part_by_PET_MAD_J_per_m2": null, "given_back_as_sides_relax_J_per_m2": null, "contact_angle_degrees": 115, "metal_surface_energy_J_per_m2": 1.71, "ceramic_surface_energy_mean_of_both_faces_J_per_m2": 1.48, "first_layer_above_highest_ceramic_atom_angstrom": 1.98, "first_layer_to_nearest_ceramic_atom": {"Pt–O": {"least_angstrom": 2.08, "mean_angstrom": 2.93, "film_atoms": 9, "film_atoms_near_the_least": 3, "near_means_within_angstrom": 0.35}, "Pt–Li": {"least_angstrom": 3.01, "mean_angstrom": 3.43, "film_atoms": 9, "film_atoms_near_the_least": 4, "near_means_within_angstrom": 0.35}, "Pt–Ta": {"least_angstrom": 2.66, "mean_angstrom": 3.45, "film_atoms": 9, "film_atoms_near_the_least": 2, "near_means_within_angstrom": 0.35}, "Sn–O": {"least_angstrom": 2.08, "mean_angstrom": 2.14, "film_atoms": 3, "film_atoms_near_the_least": 3, "near_means_within_angstrom": 0.35}, "Sn–Li": {"least_angstrom": 3.22, "mean_angstrom": 3.31, "film_atoms": 3, "film_atoms_near_the_least": 3, "near_means_within_angstrom": 0.35}, "Sn–Ta": {"least_angstrom": 3.33, "mean_angstrom": 3.4, "film_atoms": 3, "film_atoms_near_the_least": 3, "near_means_within_angstrom": 0.35}}, "in_the_top_angstrom_of_a_cell_of_the_bare_face": "3 O, 2 Li and 1 Ta, for the reconstruction under the film", "area_angstrom2": 81.3, "film_principal_strains": [0.0417, -0.0658], "angle_as_laid_between_film_shortest_in_plane_bond_and_face_shortest_repeat_degrees": 0.0, "k_mesh": [5, 2, 1], "electron_barrier_with_HSE06_edges_eV": 1.8, "ceramic_HSE06_gap_on_its_mesh_eV": 5.5, "barrier_range_over_the_middle_atoms_eV": 0.66, "barrier_definition": "The bulk's HSE06 conduction edge, lined up on the electrostatic potential at the slab's middle atoms, less the slab's r²SCAN+rVV10 Fermi level. The range is the span of those atoms' line-ups. That span is between single sites of a thin, relaxed slab, and isn't the mean's error. In 173 test designs the innermost atoms alone moved the mean by at most about 0.25 eV.", "crystals": ["LiTaO₃ is indexed in R3c, with a = 5.116 Å, c = 13.763 Å, as DFT relaxed it. It started from the Crystallography Open Database's entry 2101846, which PET-MAD relaxed first.", "Pt₃Sn is indexed in Pm-3m, with a = 4.010 Å, as DFT relaxed it. It started from the Crystallography Open Database's entry 1523555, which PET-MAD relaxed first."], "structure_relaxed_by_PET_MAD": {"cell_angstrom": [[0.481, 5.435, 0.0], [-14.959, 0.0, 0.0], [0.0, 0.0, 30.408]], "elements": ["O", "O", "O", "O", "O", "O", "Li", "Li", "Li", "Li", "Ta", "Ta", "Ta", "Ta", "O", "O", "O", "O", "O", "O", "O", "O", "O", "O", "O", "O", "Li", "Li", "Li", "Li", "Ta", "Ta", "Ta", "Ta", "O", "O", "O", "O", "O", "O", "O", "O", "O", "O", "O", "O", "Li", "Li", "Li", "Li", "Ta", "Ta", "Ta", "Ta", "O", "O", "O", "O", "O", "O", "O", "O", "O", "O", "O", "O", "Li", "Li", "Li", "Li", "Ta", "Ta", "Ta", "Ta", "O", "O", "O", "O", "O", "O", "Pt", "Pt", "Pt", "Pt", "Pt", "Pt", "Pt", "Pt", "Pt", "Sn", "Sn", "Sn", "Pt", "Pt", "Pt", "Pt", "Pt", "Pt", "Pt", "Pt", "Pt", "Sn", "Sn", "Sn", "Pt", "Pt", "Pt", "Pt", "Pt", "Pt", "Pt", "Pt", "Pt", "Sn", "Sn", "Sn", "Pt", "Pt", "Pt", "Pt", "Pt", "Pt", "Pt", "Pt", "Pt", "Sn", "Sn", "Sn"], "positions_angstrom": [[-5.466, 0.146, 5.868], [-12.945, 0.146, 5.868], [-0.092, 4.885, 6.548], [-7.571, 4.885, 6.548], [-7.205, 2.365, 6.185], [-14.685, 2.365, 6.185], [-13.7, 3.917, 5.5], [-6.221, 3.917, 5.5], [-3.553, 5.169, 7.16], [-11.033, 5.169, 7.16], [-0.966, 3.341, 7.436], [-8.445, 3.341, 7.436], [-6.665, 0.72, 7.097], [-14.144, 0.72, 7.097], [-2.742, 3.482, 7.128], [-10.221, 3.482, 7.128], [-5.316, 4.712, 8.332], [-12.796, 4.712, 8.332], [-0.912, 1.531, 8.319], [-8.391, 1.531, 8.319], [-0.644, 4.174, 9.078], [-8.123, 4.174, 9.078], [-5.748, 1.802, 8.541], [-13.227, 1.802, 8.541], [-3.409, 0.478, 9.152], [-10.888, 0.478, 9.152], [-4.297, 3.025, 8.436], [-11.776, 3.025, 8.436], [-14.639, 2.681, 9.97], [-7.16, 2.681, 9.97], [-5.335, 0.293, 9.916], [-12.814, 0.293, 9.916], [-1.669, 0.529, 9.919], [-9.148, 0.529, 9.919], [-7.137, 0.518, 10.551], [-14.617, 0.518, 10.551], [-1.796, 2.178, 10.812], [-9.275, 2.178, 10.812], [-4.444, 4.134, 10.86], [-11.923, 4.131, 10.865], [-4.672, 1.429, 11.466], [-12.146, 1.418, 11.465], [-1.556, 4.939, 11.54], [-9.033, 4.928, 11.537], [-6.894, 3.212, 11.821], [-14.373, 3.193, 11.84], [-14.574, 5.47, 12.428], [-7.078, 5.449, 12.399], [-3.216, 5.405, 12.447], [-10.702, 5.369, 12.42], [-1.35, 3.153, 12.492], [-8.821, 3.136, 12.486], [-5.073, 3.016, 12.402], [-12.549, 3.006, 12.402], [-3.178, 3.301, 13.074], [-10.642, 3.286, 13.072], [-5.357, 4.95, 13.283], [-12.83, 4.921, 13.284], [-0.972, 1.522, 13.452], [-8.421, 1.484, 13.427], [-0.717, 4.288, 14.041], [-8.162, 4.257, 14.035], [-5.519, 2.232, 14.122], [-12.921, 2.231, 14.147], [-3.437, 0.604, 14.409], [-10.89, 0.493, 14.375], [-3.456, 2.781, 14.954], [-11.005, 2.848, 14.967], [-14.816, 2.804, 15.152], [-7.291, 2.811, 15.147], [-5.378, 0.332, 14.874], [-12.826, 0.308, 14.863], [-1.646, 0.493, 15.095], [-9.101, 0.462, 15.052], [-7.131, 0.585, 15.668], [-14.596, 0.625, 15.599], [-1.748, 2.295, 15.767], [-9.296, 2.28, 15.687], [-4.408, 4.192, 15.756], [-11.953, 4.236, 15.87], [-1.504, 7.884, 17.835], [-11.652, 4.046, 17.907], [-6.508, 5.826, 17.885], [-3.987, 6.811, 17.808], [-13.828, 8.72, 18.068], [-9.08, 5.157, 17.675], [-1.638, 5.187, 17.661], [-11.521, 6.781, 17.867], [-6.367, 8.562, 18.082], [-4.25, 4.102, 17.834], [-14.061, 5.994, 17.873], [-8.941, 7.867, 17.775], [-3.162, 5.463, 20.24], [-12.982, 7.312, 20.311], [-8.378, 3.805, 20.301], [-5.764, 4.599, 20.27], [-0.598, 6.416, 20.246], [-10.416, 8.224, 20.245], [-2.897, 8.188, 20.238], [-13.199, 4.606, 20.302], [-8.087, 6.522, 20.2], [-5.456, 7.256, 20.225], [-0.876, 3.726, 20.212], [-10.628, 5.496, 20.168], [-4.525, 8.605, 22.593], [-14.818, 4.981, 22.593], [-9.672, 6.793, 22.593], [-2.433, 4.076, 22.593], [-12.245, 5.887, 22.593], [-7.098, 7.699, 22.593], [-4.766, 5.887, 22.593], [-14.577, 7.699, 22.593], [-9.912, 4.076, 22.593], [-2.192, 6.793, 22.593], [-12.004, 8.605, 22.593], [-7.339, 4.982, 22.593], [-1.254, 8.001, 24.908], [-11.547, 4.378, 24.908], [-6.401, 6.189, 24.908], [-3.827, 7.095, 24.908], [-13.639, 8.907, 24.908], [-8.974, 5.283, 24.908], [-1.495, 5.283, 24.908], [-11.307, 7.095, 24.908], [-6.16, 8.907, 24.908], [-4.068, 4.378, 24.908], [-13.88, 6.189, 24.908], [-8.733, 8.001, 24.908]]}, "structure_relaxed_by_DFT": {"cell_angstrom": [[0.481, 5.435, 0.0], [-14.959, 0.0, 0.0], [0.0, 0.0, 30.408]], "elements": ["O", "O", "O", "O", "O", "O", "Li", "Li", "Li", "Li", "Ta", "Ta", "Ta", "Ta", "O", "O", "O", "O", "O", "O", "O", "O", "O", "O", "O", "O", "Li", "Li", "Li", "Li", "Ta", "Ta", "Ta", "Ta", "O", "O", "O", "O", "O", "O", "O", "O", "O", "O", "O", "O", "Li", "Li", "Li", "Li", "Ta", "Ta", "Ta", "Ta", "O", "O", "O", "O", "O", "O", "O", "O", "O", "O", "O", "O", "Li", "Li", "Li", "Li", "Ta", "Ta", "Ta", "Ta", "O", "O", "O", "O", "O", "O", "Pt", "Pt", "Pt", "Pt", "Pt", "Pt", "Pt", "Pt", "Pt", "Sn", "Sn", "Sn", "Pt", "Pt", "Pt", "Pt", "Pt", "Pt", "Pt", "Pt", "Pt", "Sn", "Sn", "Sn", "Pt", "Pt", "Pt", "Pt", "Pt", "Pt", "Pt", "Pt", "Pt", "Sn", "Sn", "Sn", "Pt", "Pt", "Pt", "Pt", "Pt", "Pt", "Pt", "Pt", "Pt", "Sn", "Sn", "Sn"], "positions_angstrom": [[-5.466, 0.146, 5.868], [-12.945, 0.146, 5.868], [-0.092, 4.885, 6.548], [-7.571, 4.885, 6.548], [-7.205, 2.365, 6.185], [-14.685, 2.365, 6.185], [-13.7, 3.917, 5.5], [-6.221, 3.917, 5.5], [-3.553, 5.169, 7.16], [-11.033, 5.169, 7.16], [-0.966, 3.341, 7.436], [-8.445, 3.341, 7.436], [-6.665, 0.72, 7.097], [-14.144, 0.72, 7.097], [-2.742, 3.482, 7.128], [-10.221, 3.482, 7.128], [-5.316, 4.712, 8.332], [-12.796, 4.712, 8.332], [-0.912, 1.531, 8.319], [-8.391, 1.531, 8.319], [-0.644, 4.174, 9.078], [-8.123, 4.174, 9.078], [-5.748, 1.802, 8.541], [-13.227, 1.802, 8.541], [-3.409, 0.478, 9.152], [-10.888, 0.478, 9.152], [-4.297, 3.025, 8.436], [-11.776, 3.025, 8.436], [-14.639, 2.681, 9.97], [-7.16, 2.681, 9.97], [-5.335, 0.293, 9.916], [-12.814, 0.293, 9.916], [-1.669, 0.529, 9.919], [-9.148, 0.529, 9.919], [-7.137, 0.518, 10.551], [-14.617, 0.518, 10.551], [-1.796, 2.178, 10.812], [-9.275, 2.178, 10.812], [-4.438, 4.118, 10.827], [-11.925, 4.116, 10.837], [-4.673, 1.426, 11.453], [-12.145, 1.409, 11.458], [-1.551, 4.943, 11.539], [-9.031, 4.935, 11.532], [-6.897, 3.226, 11.805], [-14.378, 3.195, 11.823], [-14.578, 5.467, 12.431], [-7.079, 5.445, 12.4], [-3.222, 5.408, 12.454], [-10.705, 5.37, 12.423], [-1.351, 3.142, 12.484], [-8.822, 3.134, 12.478], [-5.076, 3.025, 12.384], [-12.554, 3.004, 12.392], [-3.181, 3.298, 13.053], [-10.647, 3.29, 13.051], [-5.35, 4.951, 13.248], [-12.831, 4.911, 13.264], [-0.964, 1.522, 13.45], [-8.394, 1.494, 13.408], [-0.71, 4.271, 14.031], [-8.17, 4.267, 14.023], [-5.513, 2.217, 14.09], [-12.924, 2.216, 14.12], [-3.438, 0.577, 14.398], [-10.902, 0.494, 14.363], [-3.478, 2.733, 14.919], [-11.037, 2.812, 14.933], [-14.864, 2.776, 15.113], [-7.311, 2.772, 15.073], [-5.395, 0.324, 14.856], [-12.827, 0.283, 14.849], [-1.659, 0.461, 15.086], [-9.112, 0.463, 15.045], [-7.144, 0.582, 15.643], [-14.59, 0.638, 15.594], [-1.786, 2.266, 15.748], [-9.306, 2.293, 15.627], [-4.441, 4.162, 15.678], [-11.97, 4.209, 15.841], [-1.478, 7.831, 17.83], [-11.654, 4.033, 17.894], [-6.526, 5.85, 17.914], [-3.981, 6.779, 17.815], [-13.816, 8.783, 18.009], [-9.066, 5.166, 17.628], [-1.65, 5.146, 17.598], [-11.51, 6.783, 17.868], [-6.346, 8.584, 18.056], [-4.246, 4.062, 17.744], [-14.072, 6.056, 17.842], [-8.922, 7.889, 17.7], [-3.132, 5.412, 20.182], [-12.978, 7.367, 20.267], [-8.383, 3.854, 20.243], [-5.746, 4.603, 20.258], [-0.586, 6.407, 20.226], [-10.407, 8.242, 20.218], [-2.886, 8.148, 20.236], [-13.173, 4.662, 20.255], [-8.081, 6.575, 20.171], [-5.446, 7.27, 20.212], [-0.86, 3.71, 20.181], [-10.616, 5.524, 20.155], [-4.512, 8.626, 22.562], [-14.805, 5.002, 22.562], [-9.659, 6.814, 22.562], [-2.42, 4.097, 22.562], [-12.232, 5.908, 22.562], [-7.085, 7.72, 22.562], [-4.753, 5.908, 22.562], [-14.565, 7.72, 22.562], [-9.899, 4.097, 22.562], [-2.179, 6.814, 22.562], [-11.991, 8.626, 22.562], [-7.326, 5.003, 22.562], [-1.241, 8.022, 24.877], [-11.535, 4.399, 24.877], [-6.388, 6.21, 24.877], [-3.815, 7.116, 24.877], [-13.627, 8.928, 24.877], [-8.961, 5.304, 24.877], [-1.482, 5.304, 24.877], [-11.294, 7.116, 24.877], [-6.147, 8.928, 24.877], [-4.055, 4.399, 24.877], [-13.867, 6.21, 24.877], [-8.721, 8.022, 24.877]]}, "notes_on_the_results": {"warnings": ["The film lies on a reconstruction that, when bare, is 0.21 J/m² above the other. The work to part assumes that the face has time to rebuild as it's bared, and would be 1.19 J/m² if it hadn't. A film that is laid cold may stay on the lower reconstruction, where it takes 0.67 J/m² to part.", "The face's reconstructions come from short searches, so the film or the bare face may prefer yet another."], "why_null": "work_to_part_by_PET_MAD_J_per_m2 and given_back_as_sides_relax_J_per_m2 weren't calculated for the slabs that give the work to part."}, "run_times": ["search of a film's placings with PET-MAD (128 atoms): 159 s on 16 vCPUs (AMD EPYC).", "r²SCAN+rVV10 relaxation of a slab, 5 runs (48 to 128 atoms): 66 to 545 s each on 16 vCPUs (AMD EPYC).", "r²SCAN+rVV10 single point of a bare slab, 2 runs (80 atoms): 97 to 113 s each on 16 vCPUs (Intel Xeon).", "r²SCAN+rVV10 single point of a bare film in the DFT code, 2 runs (48 atoms): 45 to 516 s each on 16 vCPUs (AMD EPYC, Intel Xeon).", "r²SCAN+rVV10 single point of a joined cell, 2 runs (128 atoms): 212 to 292 s each on 16 vCPUs (Intel Xeon).", "r²SCAN+rVV10 single point of a crystal (10 atoms): 6 s on 16 vCPUs (Intel Xeon).", "HSE06 single point of a crystal (10 atoms): 11 s on 16 vCPUs (AMD EPYC).", "search of a film's placings with PET-MAD (128 atoms): 140 s on 16 vCPUs (Intel Xeon).", "r²SCAN+rVV10 relaxation of a joined cell (128 atoms): 937 s on 16 vCPUs (Intel Xeon).", "r²SCAN+rVV10 relaxation of a bare slab, 2 runs (80 atoms): 263 to 1,210 s each on 16 vCPUs (AMD EPYC, Intel Xeon).", "r²SCAN+rVV10 relaxation of a bare film in the DFT code, 2 runs (48 atoms): 139 to 465 s each on 16 vCPUs (AMD EPYC, Intel Xeon)."]}